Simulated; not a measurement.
{"formula": "LiInNb3Cl9", "space_group": "P-1", "property": "orbital make-up of the electronic states", "method": {"name": "r²SCAN, with Löwdin's projections of the states", "program": "our DFT code", "known_error": "In our tests on 61 crystals, our DFT code and VASP agreed within 0.05 eV on a centre and 1 point on a share nine times in ten, but another choice of orbitals often changes a share by 10 to 60% of itself, and typically moves a centre by 0.1 eV, or by 0.3 for an early metal's d and 0.7 for a metal's p."}, "notes": ["Our DFT code projects the states on free atoms' orbitals, made orthogonal by Löwdin's method, and our own script averages over energy, so counts and shares are approximate.", "A shell's centre is the mean energy of the middle 80% of its filled states, over all its element's atoms, and its marks are the means around their 10% and 90% points. Its count includes its share of the bonds, so a formally empty shell has one too.", "Energies are from the valence-band top, and states are counted down to −17 eV. A shell may have gaps between its marks, so its centre is a mean and needn't be a level. Weight in a distant band can pull a mark far out, and the centre too.", "The shares of the highest filled and the lowest empty state are means over any states that are degenerate with them. Those within 0.3 eV can differ, since a flatter band nearby can outweigh that state.", "The rest of the states lies in shells that aren't named, such as most elements' outer s, or in no orbital, as between the atoms. Most metals' empty p shells aren't projected on, so their neighbours' counts and shares take in part of that weight.", "These states are calculated without spin–orbit coupling, which would split In 5p."], "structure": {"cell": {"a": 9.288, "b": 9.338, "c": 9.357, "alpha": 119.19, "beta": 104.94, "gamma": 96.86}, "sites": [["Li", "2i", 0.1154, 0.0471, 0.1886], ["In", "2i", 0.1518, 0.7305, 0.5069], ["Nb", "2i", 0.3577, 0.2986, 0.9801], ["Nb", "2i", 0.3592, 0.4273, 0.752], ["Nb", "2i", 0.3673, 0.6554, 0.1079], ["Cl", "2i", 0.1688, 0.0363, 0.9458], ["Cl", "2i", 0.1662, 0.1733, 0.6809], ["Cl", "2i", 0.1679, 0.3343, 0.4369], ["Cl", "2i", 0.1763, 0.4443, 0.1016], ["Cl", "2i", 0.177, 0.5977, 0.8326], ["Cl", "2i", 0.1982, 0.8463, 0.2484], ["Cl", "2i", 0.488, 0.0792, 0.8495], ["Cl", "2i", 0.4908, 0.2341, 0.5814], ["Cl", "2i", 0.4987, 0.3484, 0.2692]], "relaxed_in": "r²SCAN", "starting_structure": "a calculated one from the Materials Project"}, "values": {"filled_shells": {"In 5s": {"electrons_per_atom": 2.0, "centre_eV": -3.44, "lower_mark_eV": -6.1, "upper_mark_eV": -2.1}, "In 5p": {"electrons_per_atom": 0.6, "centre_eV": null, "lower_mark_eV": null, "upper_mark_eV": -1.9}, "Nb 4d": {"electrons_per_atom": 3.8, "centre_eV": -3.21, "lower_mark_eV": -7.0, "upper_mark_eV": -1.0}, "Cl 3p": {"electrons_per_atom": 5.4, "centre_eV": -4.47, "lower_mark_eV": -6.1, "upper_mark_eV": -2.8}}, "shares_within_0.3_eV_of_the_valence_band_top_percent": {"Nb 4d": 61, "Cl 3p": 31, "In 5p": 3, "In 5s": 1, "the rest": 4}, "shares_within_0.3_eV_of_the_conduction_band_bottom_percent": {"Nb 4d": 81, "Cl 3p": 14, "In 5p": 2, "the rest": 3}, "shares_of_the_highest_filled_state_percent": {"Nb 4d": 59, "Cl 3p": 34, "In 5s": 3, "In 5p": 1, "the rest": 3}, "shares_of_the_lowest_empty_state_percent": {"Nb 4d": 78, "Cl 3p": 13, "In 5p": 6, "the rest": 3}}, "ground_state": {"method": "r²SCAN", "program": "our DFT code", "energy_above_hull_meV_per_atom": 0, "magnetic_order": "none"}, "notes_on_the_results": {"notes": ["Part of In 5p lies far down, among the s bands, which pull its lower mark down to −15.2 eV, and can pull its centre too, which comes out at −5.47 eV, so neither is given as a value.", "The remaining notes are on the crystal's structure and ground state.", "At its size, the gap in r²SCAN is typically 20 to 40% too narrow, by our tests, and can be under half the real one."]}, "run_times": {"this_property": ["Our DFT code, r²SCAN single point with density of states (28 atoms, 48 k-points, 392-point k-mesh for the density of states): 2.3 min on 16 vCPUs (AMD EPYC)."]}}